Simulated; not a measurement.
{"formula": "ZnBe2Se3", "space_group": "Cc", "property": "point defect", "of": {"defect": "Gd on Zn's site"}, "method": {"name": "HSE06 supercell at one k-point, with the atoms held where r²SCAN left them after a search in PBEsol, and corrected for its size, with the 4f electrons of Gd held in the core, as many as Gd³⁺ has", "program": "VASP 6.6.1, with our DFT code for the band gap and the permittivities, and pydefect 0.10.1 for the correction", "known_error": "This sort of defect wasn't checked systematically, but donors' levels deeper than 0.1 eV were 0.3 eV from measured ones on average, and anion vacancies' 0.5 eV; any level at which the 4f shell of Gd gains or loses an electron is missing, and so is any charge that needs one."}, "notes": ["Charges from +1 to −3 were calculated, in a supercell of 48 atoms whose images lie 9.9 Å apart. There, at one mean-value k-point, away from Γ, VASP relaxed 24 defect structures with PBEsol, and then, with r²SCAN, the best at each charge that the defect held. A relaxation stops, often at its first step in the second functional, once it is predicted to gain under 4 meV more in the first or 8 meV in the second, and that gain is counted. One that runs out of steps may have up to 50 meV left. The size correction (after Kumagai and Oba) uses a static permittivity of 8.2 to 8.3 by axis.", "The 4f electrons of Gd are held in the core, so any band edge, level or trapping that they would bring is left out.", "This Gd has its usual valence at a charge of +1, so at −1 the last electrons may be trapped on the host's atoms beside it. Only the nearest neighbours are listed, so longer bonds may be left out.", "The remaining notes are on the crystal's structure and ground state.", "The gap in r²SCAN is typically 20 to 30% too narrow, by our tests."], "caution": "Some of these results are doubtful; see the notes after them.", "values": {"host_band_gap_eV": 3.53, "stable_charges": [1, -1], "further_charges_may_be_stable": true, "transition_levels": [{"charges": "+1/-1", "above_valence_band_eV": 2.97, "below_conduction_band_eV": 0.56}]}, "structure": {"cell": {"a": 6.517, "b": 11.322, "c": 6.505, "beta": 109.1}, "sites": [["Zn", "4a", 0, 0.0863, 0], ["Be", "4a", -0.0002, 0.4167, 0.0014], ["Be", "4a", 0.002, 0.2543, 0.502], ["Se", "4a", 0.1047, 0.4183, 0.3682], ["Se", "4a", 0.1349, 0.2621, 0.8701], ["Se", "4a", 0.1394, 0.0951, 0.3934]], "relaxed_in": "r²SCAN", "starting_structure": "a calculated one from the Alexandria database"}, "ground_state": {"method": "r²SCAN", "program": "our DFT code", "energy_above_hull_meV_per_atom": 14, "magnetic_order": "none"}, "notes_on_the_results": {"notes": ["VASP then ran HSE06 on five of the defect's structures and on the perfect cell, with the atoms held. Those are the states that were stable in r²SCAN or might become so, and the hybrid hasn't tested any other charge. The valence-band top is the perfect cell's highest level, moved by r²SCAN's step from its k-point to the true top, and the gap of 3.5 eV is HSE06's by our DFT code.", "As the Fermi level rises through the gap, the defect's charge goes from +1 to −1. (+1/−1) lies 2.97 eV above the valence-band top and 0.56 eV below the conduction-band bottom. It takes more than one electron at once, but there the charge 0 lies 0.06 eV higher, so near that a negative U isn't shown.", "Counting from the valence-band top, the study from r²SCAN's energies, in the same gap, has (+1/0) at 2.80 eV; (0/−1) unsettled at 3.08 eV. That study's energy at a charge of 0 isn't plain r²SCAN's, whose self-interaction tends to spread a carrier. The trapped electron's energy is taken from its orbital, as calculated in the same structure without that carrier.", "At a charge of +1, it has 4 Se at 2.65 to 2.71 Å, where Zn had 4 Se at 2.43 Å. At a charge of −1, it has 4 Se at 2.68 to 2.78 Å, 1 Zn at 2.80 Å and 1 Be at 3.23 Å, where Zn had 4 Se at 2.43 Å, and one Zn atom has moved 1.2 Å towards the defect's site.", "With self-interaction taken out, the study in r²SCAN traps an electron 0.73 eV from the conduction-band bottom, at a charge of 0. Methods can differ by half an eV or more on such a carrier, even on one structure.", "HSE06 often makes so wide a gap too narrow, by a few tenths of an eV or, in the widest, by over 2 eV, so levels may lie further from one edge or both than is given, and one just inside the true gap may be missed."]}, "run_times": {"this_property": ["Our DFT code, r²SCAN single point (12 atoms, 36 k-points): 9 s on 4 vCPUs (Intel Xeon 6975P-C).", "Our DFT code, HSE06 single point with band energies (12 atoms, 3×3×3 k-mesh, bands at 3 k-points): 64 s on 16 vCPUs (Intel Xeon Platinum 8488C).", "Our DFT code, r²SCAN single point with band energies (12 atoms, 100 k-points, bands at 4 k-points): 15 s on 4 vCPUs (AMD EPYC 9R14).", "Our DFT code, r²SCAN DFPT Γ-point phonons, permittivity and Born charges with their ground state (12 atoms, 36 k-points, further k-points of its own for the field's response): 31 s on 16 vCPUs (AMD EPYC).", "pydefect, finite-size charge corrections, 35 runs: 2 to 4 s each on 4 vCPUs, summing to 75 s.", "Its runs, timed or not, include those on the perfect crystal, and the semilocal search for the defect's structures."]}}